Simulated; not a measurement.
{"formula": "PtTe", "space_group": "P4_2/mmc", "property": "Bader charges", "method": {"name": "r²SCAN+rVV10, with Bader's analysis of the density", "program": "our DFT code", "known_error": "In our tests on over 100 crystals, our DFT code's and VASP's mean charges of an element differed by 0.01 e in the median, and by about 0.3 e at most, in perchlorates, where our DFT code's match a calculation with all the electrons."}, "notes": ["A Bader charge is not an oxidation state: in a salt it's usually smaller, and in an alloy it also counts how the atoms share the space.", "Our own script averages the atoms' charges, and gives any maximum of the density on a bond between two like atoms of a non-metal or metalloid to those atoms.", "Electrons between the atoms, as in an electride, count as an atom's unless the density has a maximum there.", "The values leave out spin–orbit coupling."], "values": {"mean_charges_e": {"Pt": -0.37, "Te": 0.37}, "mean_basin_volumes_Å3": {"Pt": 26.5, "Te": 25.8}}, "structure": {"cell": {"a": 3.912, "c": 6.837}, "sites": [["Pt", "2c", 0, 0.5, 0], ["Te", "2e", 0, 0, 0.25]], "relaxed_in": "r²SCAN+rVV10", "starting_structure": "a guess, made by putting other elements into another crystal's structure, and relaxing or resizing it with learned potentials"}, "ground_state": {"method": "r²SCAN+rVV10", "program": "our DFT code", "energy_above_hull_meV_per_atom": 116, "magnetic_order": "none"}, "notes_on_the_results": {"notes": ["The remaining notes are on the crystal's structure and ground state.", "The crystal lies 116 meV per atom above another structure of this formula, a measured one (COD 8104022) in space group R-3m."]}, "run_times": {"this_property": ["Our DFT code, r²SCAN+rVV10 single point with Bader charges (4 atoms, 2,016 k-points): 25 s on 4 vCPUs (Intel Xeon)."]}}